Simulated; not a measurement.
{"material": "amorphous Al₆₁Mg₁₇B₁₄Ti₈ oxide", "nominal_atomic_percent": {"Al": 24.85, "B": 5.7, "Mg": 6.92, "O": 59.27, "Ti": 3.26}, "how_its_cells_were_made": "The learned potential PET-MAD-S 1.6 cooled 6 melts of about 98 atoms (starting temperature 3300 to 3700 K) at 91 to 100 K/ps, with its pressure corrected to DFT's, to 45% of their starting temperature, and then to 300 K in a few ps. VASP, in r²SCAN+rVV10 without spin, then relaxed each glass's atoms and volume at 0 K. Springs kept the hot anions from pairing. So fast a quench leaves more disorder than a real glass has, and the composition may really crystallise or unmix.", "cell": "Number 6 of 6. One cell's values scatter about the glass's.", "atoms_in_the_cell": {"Al": 24, "B": 6, "Mg": 7, "O": 58, "Ti": 3}, "structure": {"method": "A learned potential's quench, last relaxed in r²SCAN+rVV10 by our DFT code.", "cubic_cell_side_angstrom": 10.147, "positions_angstrom": {"Al": [[1.44, 2.01, 4.27], [2.34, 0.79, 1.66], [2.24, 2.22, 9.27], [0.31, 9.66, 5.66], [8.14, 9.64, 9.95], [0.3, 4.43, 2.05], [3.19, 3.72, 3.53], [3.05, 0.63, 6.73], [9.87, 5.64, 6.32], [9.64, 7.17, 3.63], [4.39, 0.6, 3.94], [5.54, 6.77, 7.29], [0.85, 9.66, 9.12], [8.28, 7.21, 8.77], [8.93, 1.97, 2.95], [0.53, 7.23, 0.47], [3.06, 5.98, 5.65], [4.74, 6.09, 2.84], [0.26, 9.54, 2.55], [4.53, 8.29, 4.96], [7.2, 6.84, 4.6], [5.31, 1.7, 7.99], [4.59, 3.75, 6.18], [0.28, 4.69, 9.0]], "B": [[9.33, 3.13, 5.64], [4.69, 9.15, 8.81], [7.13, 2.76, 6.97], [6.22, 1.45, 0.47], [6.33, 2.55, 4.2], [3.1, 4.8, 8.86]], "Mg": [[7.6, 4.44, 2.34], [7.13, 7.22, 1.73], [9.19, 2.24, 9.89], [8.24, 0.04, 7.37], [7.49, 9.81, 4.03], [3.8, 7.31, 10.12], [4.4, 3.6, 0.57]], "O": [[3.56, 9.98, 2.48], [4.05, 4.59, 2.33], [6.46, 5.89, 3.27], [1.48, 3.68, 3.13], [4.28, 9.36, 10.12], [7.03, 6.13, 7.93], [1.29, 6.31, 5.89], [3.27, 2.01, 3.89], [1.49, 0.9, 5.73], [3.1, 4.28, 5.19], [9.35, 5.5, 2.92], [4.47, 5.47, 6.76], [9.33, 3.1, 1.65], [5.59, 3.55, 4.72], [3.34, 3.47, 8.69], [9.77, 6.23, 8.03], [1.13, 9.97, 0.78], [5.37, 2.03, 9.71], [1.1, 0.93, 2.94], [0.03, 3.93, 6.32], [4.9, 7.83, 8.53], [6.09, 3.54, 7.47], [4.1, 2.09, 6.72], [1.94, 5.36, 8.31], [9.47, 8.23, 9.83], [6.03, 1.22, 4.41], [8.64, 4.0, 9.04], [6.39, 4.16, 0.75], [9.46, 0.45, 8.97], [0.7, 8.87, 7.29], [8.76, 6.43, 5.29], [8.02, 3.13, 6.02], [7.0, 1.47, 7.4], [8.81, 0.27, 2.63], [5.51, 9.06, 3.61], [7.4, 2.81, 3.37], [0.45, 8.65, 4.24], [5.99, 7.53, 5.73], [9.77, 2.42, 4.53], [1.84, 7.81, 9.46], [6.94, 8.97, 0.97], [3.93, 5.43, 9.72], [3.19, 7.61, 6.64], [7.52, 1.2, 0.12], [3.79, 9.82, 5.36], [2.16, 0.67, 8.39], [4.92, 7.31, 1.6], [4.7, 10.14, 7.88], [0.31, 7.77, 2.09], [8.0, 7.92, 3.45], [7.8, 6.27, 0.14], [0.73, 3.02, 9.27], [8.77, 10.03, 5.59], [3.82, 6.8, 4.21], [0.57, 5.44, 0.52], [7.52, 8.79, 8.45], [2.85, 2.18, 0.78], [5.71, 1.04, 1.67]], "Ti": [[7.08, 4.8, 9.38], [1.68, 7.3, 7.55], [5.23, 9.33, 1.66]]}}, "density": {"method": "The volume that VASP's r²SCAN+rVV10 gave after the learned potential's quench.", "known_error": "It was 4% from the measured density (root mean square) in 45 oxide glasses and dense films.", "g_per_cm3": 3.11}, "thermal_conductivity": {"method": "Calculated by the harmonic theory of Allen and Feldman, in r²SCAN+rVV10 without spin, by our plane-wave PAW DFT code. That relaxed the cell's atoms again at its volume, to 0.003 eV/Å, and found its force constants by perturbation theory, at 500 eV and Γ. They were interpolated to 4×4×4 wavevectors, with the long-ranged forces of the Born charges. A mode's diffusivity sums its couplings to the others by the heat flux, and we gave that sum's delta function a Gaussian's standard deviation of 1.5 meV, which is four spacings of the lower half of the modes. The modes have Bose–Einstein statistics, and the structure is frozen at every temperature. Anharmonicity, the long free paths of sound waves, any electrons' heat and a film's interfaces are left out.", "known_error": "It usually reads low, and it failed its check on films. For about 55 bulk oxide glasses at room temperature, it gave a median 0.8 of the measured value, and 0.65 to 1.1 for eight in ten. About a quarter of those were measured as diffusivities, which we multiplied by our own heat capacities. For 19 oxide and nitride films the median was 0.8 too, but that range was 0.5 to 1.6, and it predicted the changes between one laboratory's films no better than assuming none. In–Zn and In–Ga–Zn oxides read 0.45 to 0.75, and no oxide of Hf or Zr could be checked. Other temperatures are nearly unchecked, and the cold values can be much lower still, as Si₃N₄'s was at 100 K.", "at_300_k_w_per_m_k": 1.32, "along_x_y_and_z_at_300_k_w_per_m_k": [1.21, 1.44, 1.31], "by_temperature_w_per_m_k": {"100 K": 0.528, "150 K": 0.824, "200 K": 1.05, "250 K": 1.21, "300 K": 1.32, "400 K": 1.47, "500 K": 1.55, "600 K": 1.6}}, "dielectric_response": {"method": "Perturbation theory in r²SCAN+rVV10 by our DFT code, on a shifted 2×2×2 mesh, with the ions' part from the harmonic modes at Γ. One soft mode can dominate that part in a cell.", "known_error": "These weren't themselves checked against measurements. In 356 oxide cells both constants were a median 2% above those of a method in VASP, whose static constant erred by about 25% against measured oxides. That one was 1.6 to 1.8 times too high for five of nine films with much La or Zr, and only 0.4 to 0.6 of the four highest measured constants, those of Nb₂O₅, SrTa₂O₆, LaLuO₃ and a bismuth borate.", "electronic_dielectric_constant": 2.96, "static_dielectric_constant": 8.72, "mean_born_charges_e": {"Al": 2.81, "B": 2.26, "Mg": 2.04, "O": -1.85, "Ti": 4.07}}, "run_times": ["r²SCAN+rVV10 relaxation, perturbation theory with a field and Allen–Feldman sums in our DFT code (98 atoms): 361 s on 16 vCPUs (AMD EPYC)."]}